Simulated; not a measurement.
{"formula": "Ca3Au4Bi", "space_group": "R-3m", "property": "optical response and colour of a metal", "method": {"name": "r²SCAN", "program": "dft", "known_error": "In our tests on 21 metals, its reflectance near 633 nm missed the measured one by 4 percentage points in the median, but by 19 to 28 in copper, TiN and AuAl₂, and in an earlier test by 38 in VN."}, "notes": ["The spectrum is that of independent particles, without local fields or spin–orbit coupling. The free electrons' damping isn't calculated, but taken as 0.1 eV. The transitions between bands are smeared by 0.1 eV, and their lifetimes, which would smooth peaks and dips, are left out.", "A reflectance is a flat surface's at normal incidence, and the colour is that of its mirror reflection in daylight. They and ε are means over polarisations. The film is free-standing and has that mean ε, and the sunlight is AM1.5G. The sphere is far smaller than the wavelength, and a value for a range is a mean over photon energy.", "r²SCAN puts the filled d bands of Au too high, so any transitions from them begin too low, in a true metal by some tenths of an eV.", "The lowest plasmon is taken as the first energy at which ε₁ rises through zero with an ε₂ under 2, or under 5 if that zero is sharp. The strongest peak of energy loss can lie far higher. Over 8 eV ε₁ often grazes zero, so the plasmon can be many eV wide, and another zero could have counted. Its energy hasn't been tested against measurement."], "structure": {"cell": {"a": 5.058, "c": 25.499}, "sites": [["Ca", "3a", 0, 0, 0], ["Ca", "6c", 0, 0, 0.2434], ["Au", "6c", 0, 0, 0.1169], ["Au", "6c", 0, 0, 0.3661], ["Bi", "3b", 0, 0, 0.5]], "relaxed_in": "r²SCAN", "starting_structure": "a calculated one from the Alexandria database"}, "values": {"unscreened_plasma_energy_of_free_electrons_eV": 3.41, "least_unscreened_plasma_energy_over_polarisations_eV": 3.13, "polarisation_of_plasmon_and_onset": "across c", "lowest_plasmon_eV": 11.4, "interband_onset_eV": null, "reflectance_percent": {"450 nm": 59, "550 nm": 60, "633 nm": 60, "650 nm": 60}, "permittivity_at_633_nm": {"ε1": -4.0, "ε2": 22}, "interband_ε2": {"0.5 eV": 43, "0.75 eV": 48, "1 eV": 50, "1.25 eV": 37, "1.5 eV": 23, "2 eV": 21, "3 eV": 9.1, "5 eV": 5.4}, "plasmonic_quality_−ε1/ε2_at_633_nm": 0.19, "colour_CIELAB": {"L*": 82, "a*": 0, "b*": 1, "C*": 1}, "sunlight_absorbed_by_an_opaque_piece_percent": 38, "daylight_through_a_10_nm_film_percent": 23, "width_of_hyperbolic_range_eV": 0.0, "absorption_of_a_small_sphere_in_water_um2_per_um3": {"400 to 700 nm": 19, "700 to 1350 nm": 4.7}, "mean_interband_ε2_from_800_to_2500_nm": 41}, "ground_state": {"method": "r²SCAN", "program": "dft", "energy_above_hull_meV_per_atom": 95, "magnetic_order": "none"}, "notes_on_the_results": {"notes": ["The free electrons' plasma energy is 3.41 eV (3.5 across c and 3.1 along c). The plasmon is given for light polarised across c, where the crystal conducts best. That polarisation's ε₁ first rises through zero at 0.43 eV, but with an ε₂ of 60 that is too damped to count as a plasmon. The lowest zero that is sharp, or has little loss, is the plasmon at 11.40 eV.", "Up to 8 eV, the mean ε₂ of the transitions between bands has local peaks of 50 at 0.9 eV and 6.2 at 4.5 eV. For light polarised across c, the ε₂ of the transitions between bands is already over 1 at 0.3 eV, the lowest energy that is looked at, so no onset is given. A clear window, in which it stays under 1 just above the plasmon, is looked for only where the plasmon lies under 5 eV.", "At 633 nm, by axis, ε is −7.4 + 18i across c and 2.6 + 29i along c. Depending on the polarisation, it reflects 61% across c and 58% along c, a contrast of 3 points.", "Between 0.5 and 5 eV, a small sphere of it in water absorbs with its most prominent peak at 3.72 eV, where its cross-section for each volume is 74 μm² per μm³ and ε is −1.9 + 4.3i for the polarisation that absorbs most. The sphere's plasmon needs ε₁ near −3.5 and a small ε₂.", "From 1.37 eV to 2.02 eV, ε₁ is negative for one polarisation and positive for another, and that is the widest of several such stretches. But to count as hyperbolic it has to be larger in size than ε₂ in both, and no such range is 0.05 eV wide. Within that stretch it comes nearest at 1.56 eV, where ε is −12 + 23i across c and 7.6 + 21i along c."]}, "run_times": {"this_property": ["r²SCAN single point with independent-particle optics (8 atoms, 392 k-points, 129 bands, k·p interpolation between the k-points): 83 s on 4 vCPUs (AMD EPYC)."]}}